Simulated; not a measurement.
{"formula": "Bi2CuSbO6", "space_group": "P2_1/c", "property": "point defect", "of": {"defect": "W on Sb's site"}, "method": {"name": "r²SCAN supercell at one k-point, searched from several starting structures in PBEsol, corrected for its size, and set against HSE06's band edges", "program": "VASP 6.6.1, with our DFT code for the band edges and the permittivity, and pydefect 0.10.1 for the correction"}, "notes": ["Charges from +1 to −3 were calculated, in a supercell of 80 atoms whose images lie 11.1 Å apart. There, at one mean-value k-point, away from Γ, VASP relaxed 21 defect structures with PBEsol, and then, with r²SCAN, the best at each charge that the defect held. A relaxation stops, often at its first step in the second functional, once it is predicted to gain under 4 meV more in the first or 8 meV in the second, and that gain is counted. One that runs out of steps may have up to 50 meV left. The size correction (after Kumagai and Oba) uses a static permittivity of 26 to 196 by axis.", "The band edges are HSE06's, by our DFT code, 2.9 eV apart. Aligned by the mean electrostatic potential, HSE06's valence-band top lies 0.93 eV below r²SCAN's, and its conduction-band bottom 0.17 eV above r²SCAN's, whose gap is 1.78 eV with the supercell's settings. These values leave out spin–orbit coupling, which narrows the ground state's gap by 0.37 eV. Unless it is said below, a deep level stays put while those edges move, so its depth changes by that edge's shift.", "Only the nearest neighbours are listed, so longer bonds may be left out.", "The remaining notes are on the crystal's structure and ground state.", "r²SCAN binds monovalent Cu in oxides too weakly against divalent Cu and the metal, by about 0.1 eV for each Cu atom in our test against measurement. So it makes Cu₂O unstable against CuO and Cu, though the real one is stable.", "r²SCAN puts Cu's and Ag's filled d levels too high, so such a compound's gap is typically 0.8 to 1.5 eV too narrow, and can close.", "With spin–orbit coupling a gap in r²SCAN is usually too narrow, so it needn't be nearer the real one than the gap without."], "caution": "Some of these results are doubtful; see the notes after them.", "structure": {"cell": {"a": 5.828, "b": 6.482, "c": 9.003, "beta": 126.53}, "sites": [["Bi", "4e", 0.257, 0.0576, 0.756], ["Cu", "2a", 0, 0, 0], ["Sb", "2d", 0.5, 0, 0.5], ["O", "4e", 0.1549, 0.1194, 0.4582], ["O", "4e", 0.3316, 0.7179, 0.4405], ["O", "4e", 0.362, 0.0478, 0.2347]], "relaxed_in": "r²SCAN", "starting_structure": "a calculated one from the Alexandria database"}, "values": {"stable_charges": null, "transition_levels": null}, "ground_state": {"method": "r²SCAN", "program": "our DFT code", "energy_above_hull_meV_per_atom": 99, "magnetic_order": "none"}, "notes_on_the_results": {"notes": ["The defect's levels aren't settled, since at a charge of −3 the whole cell rearranged. Started from the same rearrangement, the perfect supercell gains nothing that matters in PBEsol, so the rearrangement is the defect's own, and reaches too far for this cell.", "The study goes on without counting those runs of the defect, so none of the numbers below is settled. That leaves no calculated state at a charge of −3, though one there may be stable. It may lie far lower, so any formation energy below may be far too high, and any charge beyond those that were calculated is a guess. As the Fermi level rises through the gap, the defect's charge goes from +1 to 0, then −2. (+1/0) lies 2.02 eV above the valence-band top and 0.86 eV below the conduction-band bottom. (0/−2) lies 2.51 eV above the valence-band top and 0.36 eV below the conduction-band bottom. It takes more than one electron at once, but there the charge −1 lies 0.01 eV higher, so near that a negative U isn't shown. A missing state could only deepen the donor level.", "At a charge of +1, it has 6 O at 1.92 to 2.00 Å, where Sb had 6 O at 1.97 to 2.04 Å. At a charge of 0, with one unpaired electron and 74% of the atoms' spin on one W, it has 6 O at 1.92 to 2.03 Å, where Sb had 6 O at 1.97 to 2.04 Å. At a charge of −2, with one unpaired electron and 55% of the atoms' spin on one Sb and three O, it has 6 O at 1.87 to 2.10 Å, where Sb had 6 O at 1.97 to 2.04 Å, and one O atom has moved 1.1 Å off its site.", "Formation energy, not settled: 1.32 eV with the Fermi level in mid-gap (−0.12 eV at the valence-band top and 1.17 eV at the conduction-band bottom), under the conditions of growth that favour the defect most, with chemical potentials, counted from the elements at 0 K, of −5.38 eV for W and −1.94 eV for Sb, in equilibrium with elemental Cu, solid Bi₂CuO₄ from the Materials Project, solid BiSbO₄ from the Materials Project and solid Bi₂WO₆ from the Materials Project. Where the energy is below zero, the defect would form until it had moved the Fermi level. These energies put the crystal 99 meV per atom above its competing phases of other formulas, so it is taken as level with them, which narrows the chemical potentials' range or fixes them.", "At a charge of 0 the defect can capture a hole from the valence-band top, which frees 2.02 eV. Its luminescence isn't settled, since its levels aren't, so these numbers are only for information. The atoms then move, by 2.3 amu^½ Å in mass-weighted distance, and give 0.66 eV to phonons, so the emission peaks at 1.35 eV. Of that relaxation, 0.24 eV is the correction for the cell's size, mostly for the ions' polarisation beyond it. The motion and its forces are only those within the cell. By the forces that set off that motion, the phonons' mean energy is 61 meV, and so the Huang–Rhys factor is 11. That makes the band 0.48 eV wide at half its height in the cold, and 0.52 eV at 300 K. The two states' parabolas cross 0.69 eV up, which is the classical barrier to capture without light. Any error in HSE06's gap passes into these energies.", "At a charge of −3 at least one starting structure didn't settle, or rearranged the whole cell, and is left out. Where W has a partly filled d or f shell, its levels are less sure, since r²SCAN misplaces such a shell.", "These further numbers aren't settled. A state at a charge of −3 isn't counted, since the whole cell rearranged. If it is counted, then by r²SCAN's own states, at +1, 0, −1, −2 and −3, (0/−3) lies 0.68 eV below the conduction-band bottom."], "on_the_method": {"known_error": "Twenty donors' levels were 0.15 eV from measured ones on average, but the seven deeper than 0.1 eV were 0.4 off and the worst 1.4; formation energies were 0.5 eV off for Schottky and Frenkel pairs, nearly all in halides, and a like calculation of neutral oxygen vacancies was 0.8 eV off."}}, "run_times": {"this_property": ["Our DFT code, r²SCAN single point (20 atoms, 36 k-points): 15 s on 4 vCPUs (AMD EPYC).", "Our DFT code, HSE06 single point with band energies (20 atoms, 36 k-points, bands at 4 k-points): 81 s on 16 vCPUs (AMD EPYC).", "Our DFT code, r²SCAN single point with band energies (20 atoms, 80 k-points, bands at 4 k-points): 35 s on 4 vCPUs (Intel Xeon).", "Our DFT code, r²SCAN DFPT Γ-point phonons, permittivity and Born charges with their ground state (20 atoms, 54 k-points, further k-points of its own for the field's response): 2.1 min on 16 vCPUs (Intel Xeon).", "Our DFT code, r²SCAN DFPT Γ-point phonons with their ground state (20 atoms, 224 k-points): 2.3 min on 16 vCPUs (AMD EPYC).", "pydefect, finite-size charge corrections, 25 runs: 2 to 4 s each on 4 vCPUs, summing to 64 s.", "Its runs, timed or not, include those on the perfect crystal, and any on an element, but not those behind its hull of competing phases."]}}